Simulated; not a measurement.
{"formula": "ScHf2Pd3", "space_group": "Imma", "property": "optical response and colour of a metal", "method": {"name": "r²SCAN", "program": "dft", "known_error": "In our tests on 21 metals, its reflectance near 633 nm missed the measured one by 4 percentage points in the median, but by 19 to 28 in copper, TiN and AuAl₂, and in an earlier test by 38 in VN."}, "notes": ["The spectrum is that of independent particles, without local fields or spin–orbit coupling. The free electrons' damping isn't calculated, but taken as 0.1 eV. The transitions between bands are smeared by 0.1 eV, and their lifetimes, which would smooth peaks and dips, are left out.", "A reflectance is a flat surface's at normal incidence, and the colour is that of its mirror reflection in daylight. They and ε are means over polarisations. The film is free-standing and has that mean ε, and the sunlight is AM1.5G. The sphere is far smaller than the wavelength, and a value for a range is a mean over photon energy. The dip is the lowest clear local minimum from 390 to 750 nm, and its place is only rough.", "The lowest plasmon is taken as the first energy at which ε₁ rises through zero with an ε₂ under 2, or under 5 if that zero is sharp. The strongest peak of energy loss can lie far higher. Over 8 eV ε₁ often grazes zero, so the plasmon can be many eV wide, and another zero could have counted. Its energy hasn't been tested against measurement."], "structure": {"cell": {"a": 4.622, "b": 6.716, "c": 14.142}, "sites": [["Sc", "4e", 0, 0.25, 0.1726], ["Hf", "4e", 0, 0.25, 0.4931], ["Hf", "4e", 0, 0.25, 0.8321], ["Pd", "4a", 0, 0, 0], ["Pd", "8h", 0, 0.0224, 0.6531]], "relaxed_in": "r²SCAN", "starting_structure": "a calculated one from the Alexandria database"}, "values": {"unscreened_plasma_energy_of_free_electrons_eV": 4.07, "least_unscreened_plasma_energy_over_polarisations_eV": 3.6, "polarisation_of_plasmon_and_onset": "along b", "lowest_plasmon_eV": 11.56, "interband_onset_eV": null, "reflectance_percent": {"450 nm": 27, "550 nm": 44, "633 nm": 56, "650 nm": 58}, "permittivity_at_633_nm": {"ε1": -5.1, "ε2": 8.8}, "dip_in_reflectance": {"wavelength_nm": 420, "reflectance_percent": 24}, "interband_ε2": {"0.5 eV": 87, "0.75 eV": 56, "1 eV": 28, "1.25 eV": 16, "1.5 eV": 12, "2 eV": 8.3, "3 eV": 5.1, "5 eV": 12}, "plasmonic_quality_−ε1/ε2_at_633_nm": 0.58, "colour_CIELAB": {"L*": 73, "a*": 5, "b*": 21, "C*": 22}, "sunlight_absorbed_by_an_opaque_piece_percent": 40, "daylight_through_a_10_nm_film_percent": 50, "width_of_hyperbolic_range_eV": 0.0, "absorption_of_a_small_sphere_in_water_um2_per_um3": {"400 to 700 nm": 28, "700 to 1350 nm": 6.4}, "mean_interband_ε2_from_800_to_2500_nm": 36}, "ground_state": {"method": "r²SCAN", "program": "dft", "energy_above_hull_meV_per_atom": 55, "magnetic_order": "none"}, "notes_on_the_results": {"notes": ["The free electrons' plasma energy is 4.07 eV (4.0 along a, 4.6 along b and 3.6 along c). The plasmon is given for light polarised along b, where the crystal conducts best. That polarisation's ε₁ first rises through zero at 2.55 eV, but with an ε₂ of 6.2 that is too damped to count as a plasmon. The lowest zero that is sharp, or has little loss, is the plasmon at 11.56 eV.", "Up to 8 eV, the mean ε₂ of the transitions between bands has a local peak of 14 at 4.6 eV. For light polarised along b, the ε₂ of the transitions between bands is already over 1 at 0.3 eV, the lowest energy that is looked at, so no onset is given. A clear window, in which it stays under 1 just above the plasmon, is looked for only where the plasmon lies under 5 eV.", "At 633 nm, depending on the polarisation, it reflects 58% along a, 55% along b and 55% along c, a contrast of 3 points.", "Between 0.5 and 5 eV, a small sphere of it in water absorbs with its most prominent peak at 2.30 eV, where its cross-section for each volume is 34 μm² per μm³ and ε is −2.3 + 6.7i for the polarisation that absorbs most. The sphere's plasmon needs ε₁ near −3.5 and a small ε₂.", "From 2.41 eV to 2.61 eV, ε₁ is negative for one polarisation and positive for another, and that is the widest of several such stretches. But to count as hyperbolic it has to be larger in size than ε₂ in both, and no such range is 0.05 eV wide. Within that stretch it comes nearest at 2.48 eV, where ε is −0.49 + 6.4i along a, −0.39 + 6.5i along b and 0.52 + 6.3i along c."]}, "run_times": {"this_property": ["r²SCAN single point with independent-particle optics (12 atoms, 320 k-points, 160-point k-mesh for the optics, 245 bands, k·p interpolation between the k-points): 6.4 min on 4 vCPUs (Intel Xeon)."]}}